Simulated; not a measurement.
{"series": "added HF, on a rearranged form of bare monoclinic HfO₂(001)", "what_changes": "the coverage", "about": "These values are gathered from the members' own records, and the series may have further members that aren't given here. A pair of members is compared in the methods that have both. The methods disagree on it if two put it in opposite orders, each by more than any stated margin, and it's otherwise too close to tell if one is within that margin. Signs are counted likewise. A percentage is null where the mean size is within the margin. Agreement between methods doesn't show that they're right.", "quantities": [{"quantity": "the mean energy of HF(g) → HF(surface, split or whole), in eV", "methods_and_checks": ["r²SCAN+rVV10, on the lowest structures that a search on learned potentials and DFT's relaxations found. A mean or a change counts from the starting surface. RPBE, rev-vdW-DF2 and HSE06 are single points on the r²SCAN+rVV10 structures and lattice, and of those only rev-vdW-DF2 has dispersion. The cell keeps the untreated lattice, so a modified layer can be strained. Energies have no zero-point, thermal or spin–orbit terms, and none is a barrier. These values haven't been checked against measurements. The starting surface is a rearranged form, which a search with nothing added found below the surface as it was first made."], "members": [{"member": "0.9 per nm², or 1/4 for each (1×1) cell of the unreconstructed face", "note": "The added atoms lie on the surface, and break none of its back bonds. Still whole: 0 of the 1 HF.", "r²SCAN+rVV10": -2.89, "RPBE": -2.23, "rev-vdW-DF2": -2.65, "HSE06": -2.62}, {"member": "2.8 per nm², or 3/4 for each (1×1) cell of the unreconstructed face", "note": "Back bonds broken in the cell: 1. Added atoms that lie beneath a neighbour, other than H on N, O or a halogen: 0. Still whole: 0 of the 3 HF. New bonds among the surface's own atoms: 1 Hf–O.", "r²SCAN+rVV10": -2.56, "RPBE": -1.69, "rev-vdW-DF2": -2.26, "HSE06": -2.2}, {"member": "5.7 per nm², or 3/2 for each (1×1) cell of the unreconstructed face", "note": "Back bonds broken in the cell: 2. Added atoms that lie beneath a neighbour, other than H on N, O or a halogen: 0. Still whole: 0 of the 6 HF. New bonds among the surface's own atoms: 2 Hf–O. These changes count from the rearranged start. Of the back bonds of the surface as it was first made it breaks fewer (none), so some may only undo that rearrangement.", "r²SCAN+rVV10": -2.27, "RPBE": -1.41, "rev-vdW-DF2": -1.97, "HSE06": -1.92}, {"member": "8.5 per nm², or 9/4 for each (1×1) cell of the unreconstructed face", "note": "Back bonds broken in the cell: 2. Added atoms that lie beneath a neighbour, other than H on N, O or a halogen: 0. Still whole: 0 of the 9 HF. New bonds among the surface's own atoms: 1 Hf–O. These changes count from the rearranged start. Of the back bonds of the surface as it was first made it breaks fewer (1), so some may only undo that rearrangement. Formed, and still on the surface: 1 H₂O (1 bonded to an atom of the surface).", "r²SCAN+rVV10": -2.02, "RPBE": -1.18, "rev-vdW-DF2": -1.73, "HSE06": -1.68}, {"member": "11.4 per nm², or 3 for each (1×1) cell of the unreconstructed face", "note": "Back bonds broken in the cell: 4. Added atoms that lie beneath a neighbour, other than H on N, O or a halogen: 0. Still whole: 0 of the 12 HF. Formed, and still on the surface: 4 H₂O (4 bonded to an atom of the surface).", "r²SCAN+rVV10": -1.85, "RPBE": -1.02, "rev-vdW-DF2": -1.58, "HSE06": -1.49}, {"member": "17.1 per nm², or 9/2 for each (1×1) cell of the unreconstructed face", "note": "Back bonds broken in the cell: 14. Added atoms that lie beneath a neighbour, other than H on N, O or a halogen: 8. Atoms other than H, N, O, S and halogens that lie over 1.2 Å from the starting places that they best match: 2 Hf (up to 3.3 Å; 2 lifted by over 1.5 Å, and at most 2.3). Still whole: 0 of the 18 HF. Formed, and still on the surface: 6 H₂O (4 bonded to an atom of the surface).", "r²SCAN+rVV10": -1.57, "RPBE": -0.97, "rev-vdW-DF2": -1.37, "HSE06": -1.3}], "agreement": {"margin": 0.03, "all methods": {"on_each_member's_sign": {"agree": 6, "disagree": 0}, "on_each_pair's_order": {"agree": 15, "disagree": 0}}, "RPBE against r²SCAN+rVV10": {"on_each_member's_sign": {"agree": 6, "disagree": 0}, "on_each_pair's_order": {"agree": 15, "disagree": 0}, "mean_difference": 0.777, "mean_absolute_difference_as_percent_of_the_mean_size": 35.4, "mean_absolute_difference_in_changes_between_members_as_percent_of_their_mean_size": 21.8}, "rev-vdW-DF2 against r²SCAN+rVV10": {"on_each_member's_sign": {"agree": 6, "disagree": 0}, "on_each_pair's_order": {"agree": 15, "disagree": 0}, "mean_difference": 0.267, "mean_absolute_difference_as_percent_of_the_mean_size": 12.2, "mean_absolute_difference_in_changes_between_members_as_percent_of_their_mean_size": 7.8}, "HSE06 against r²SCAN+rVV10": {"on_each_member's_sign": {"agree": 6, "disagree": 0}, "on_each_pair's_order": {"agree": 15, "disagree": 0}, "mean_difference": 0.325, "mean_absolute_difference_as_percent_of_the_mean_size": 14.8, "mean_absolute_difference_in_changes_between_members_as_percent_of_their_mean_size": 8.1}}}, {"quantity": "the rise of the vacuum level over the slab's inside, in eV", "methods_and_checks": [{"for": ["0.9 per nm², or 1/4 for each (1×1) cell of the unreconstructed face"], "about": "r²SCAN+rVV10, on the lowest structures that a search on learned potentials and DFT's relaxations found. A mean or a change counts from the starting surface. RPBE, rev-vdW-DF2 and HSE06 are single points on the r²SCAN+rVV10 structures and lattice, and of those only rev-vdW-DF2 has dispersion. The cell keeps the untreated lattice, so a modified layer can be strained. Energies have no zero-point, thermal or spin–orbit terms, and none is a barrier. These values haven't been checked against measurements. The starting surface is a rearranged form, which a search with nothing added found below the surface as it was first made."}, {"for": ["2.8 per nm², or 3/4 for each (1×1) cell of the unreconstructed face", "5.7 per nm², or 3/2 for each (1×1) cell of the unreconstructed face", "8.5 per nm², or 9/4 for each (1×1) cell of the unreconstructed face", "11.4 per nm², or 3 for each (1×1) cell of the unreconstructed face", "17.1 per nm², or 9/2 for each (1×1) cell of the unreconstructed face"], "about": "r²SCAN+rVV10, on the lowest structures that a search on learned potentials and DFT's relaxations found. A mean or a change counts from the starting surface. RPBE, rev-vdW-DF2 and HSE06 are single points on the r²SCAN+rVV10 structures and lattice, and of those only rev-vdW-DF2 has dispersion. The cell keeps the untreated lattice, so a modified layer can be strained. Energies have no zero-point, thermal or spin–orbit terms, and none is a barrier. These values haven't been checked against measurements. The starting surface is a rearranged form, which a search with nothing added found below the surface as it was first made. A rebuilt layer's shift of levels depends on the structure that its search ended in, which all the methods share. In 76 such layers a second search moved it by a mean 22% (0.24 eV) in r²SCAN+rVV10, and by up to 2 eV, with a change of sign. It moved 78 plain overlayers' shifts by a mean 4%, and seven of those by 0.05 to 0.5 eV."}], "members": [{"member": "0.9 per nm², or 1/4 for each (1×1) cell of the unreconstructed face", "r²SCAN+rVV10": 0.02, "RPBE": 0.03, "rev-vdW-DF2": 0.01, "HSE06": 0.03}, {"member": "2.8 per nm², or 3/4 for each (1×1) cell of the unreconstructed face", "r²SCAN+rVV10": -0.59, "RPBE": -0.56, "rev-vdW-DF2": -0.58, "HSE06": -0.61}, {"member": "5.7 per nm², or 3/2 for each (1×1) cell of the unreconstructed face", "r²SCAN+rVV10": -0.36, "RPBE": -0.32, "rev-vdW-DF2": -0.36, "HSE06": -0.34}, {"member": "8.5 per nm², or 9/4 for each (1×1) cell of the unreconstructed face", "r²SCAN+rVV10": -0.49, "RPBE": -0.43, "rev-vdW-DF2": -0.5, "HSE06": -0.45}, {"member": "11.4 per nm², or 3 for each (1×1) cell of the unreconstructed face", "r²SCAN+rVV10": -1.06, "RPBE": -0.98, "rev-vdW-DF2": -1.05, "HSE06": -1.04}, {"member": "17.1 per nm², or 9/2 for each (1×1) cell of the unreconstructed face", "r²SCAN+rVV10": -0.3, "RPBE": -0.27, "rev-vdW-DF2": -0.33, "HSE06": -0.23}], "agreement": {"margin": 0.03, "all methods": {"on_each_member's_sign": {"agree": 5, "disagree": 0, "too_close_to_tell": 1}, "on_each_pair's_order": {"agree": 14, "disagree": 0, "too_close_to_tell": 1}}, "RPBE against r²SCAN+rVV10": {"on_each_member's_sign": {"agree": 5, "disagree": 0, "too_close_to_tell": 1}, "on_each_pair's_order": {"agree": 15, "disagree": 0}, "mean_difference": 0.0417, "mean_absolute_difference_as_percent_of_the_mean_size": 8.9, "mean_absolute_difference_in_changes_between_members_as_percent_of_their_mean_size": 7.0}, "rev-vdW-DF2 against r²SCAN+rVV10": {"on_each_member's_sign": {"agree": 5, "disagree": 0, "too_close_to_tell": 1}, "on_each_pair's_order": {"agree": 14, "disagree": 0, "too_close_to_tell": 1}, "mean_difference": -0.005, "mean_absolute_difference_as_percent_of_the_mean_size": 2.5, "mean_absolute_difference_in_changes_between_members_as_percent_of_their_mean_size": 4.2}, "HSE06 against r²SCAN+rVV10": {"on_each_member's_sign": {"agree": 5, "disagree": 0, "too_close_to_tell": 1}, "on_each_pair's_order": {"agree": 15, "disagree": 0}, "mean_difference": 0.0233, "mean_absolute_difference_as_percent_of_the_mean_size": 6.4, "mean_absolute_difference_in_changes_between_members_as_percent_of_their_mean_size": 8.4}}}, {"quantity": "the mean energy of HF(g) → HF(surface, split or whole), with the RPA, in eV", "methods_and_checks": ["r²SCAN+rVV10, as for the other mean energy. The RPA is exact exchange and the random-phase approximation's correlation on PBEsol's orbitals, in the DFT code, as single points without spin on the r²SCAN+rVV10 structures, and rSE adds renormalised single excitations. The slabs have one shifted k-point, or 2×2 where that needed a large correction, and 10 Å or more of vacuum, and the response a cutoff of 200 eV, with the DFT code's own corrections for the mesh and that cutoff. A 2×2 mesh moved three such energies by at most 2%, and six with large corrections by 1 to 22% (about 0.02 eV at most). 400 eV moved three on Si(100) by about 1%. These values haven't been checked against measurements."], "members": [{"member": "0.9 per nm², or 1/4 for each (1×1) cell of the unreconstructed face", "note": "rSE may overbind on a metal with an empty d shell: against 13 measured adsorptions on TiO₂ it did so by a mean 29% (0.23 eV), where the plain RPA erred by 8%.", "r²SCAN+rVV10": -2.89, "RPA": -2.66, "RPA+rSE": -2.8}, {"member": "2.8 per nm², or 3/4 for each (1×1) cell of the unreconstructed face", "note": "rSE may overbind on a metal with an empty d shell: against 13 measured adsorptions on TiO₂ it did so by a mean 29% (0.23 eV), where the plain RPA erred by 8%.", "r²SCAN+rVV10": -2.56, "RPA": -2.32, "RPA+rSE": -2.55}, {"member": "5.7 per nm², or 3/2 for each (1×1) cell of the unreconstructed face", "note": "rSE may overbind on a metal with an empty d shell: against 13 measured adsorptions on TiO₂ it did so by a mean 29% (0.23 eV), where the plain RPA erred by 8%.", "r²SCAN+rVV10": -2.27, "RPA": -2.04, "RPA+rSE": -2.27}, {"member": "8.5 per nm², or 9/4 for each (1×1) cell of the unreconstructed face", "note": "rSE may overbind on a metal with an empty d shell: against 13 measured adsorptions on TiO₂ it did so by a mean 29% (0.23 eV), where the plain RPA erred by 8%.", "r²SCAN+rVV10": -2.02, "RPA": -1.79, "RPA+rSE": -2.0}, {"member": "11.4 per nm², or 3 for each (1×1) cell of the unreconstructed face", "note": "rSE may overbind on a metal with an empty d shell: against 13 measured adsorptions on TiO₂ it did so by a mean 29% (0.23 eV), where the plain RPA erred by 8%.", "r²SCAN+rVV10": -1.85, "RPA": -1.61, "RPA+rSE": -1.83}, {"member": "17.1 per nm², or 9/2 for each (1×1) cell of the unreconstructed face", "note": "rSE may overbind on a metal with an empty d shell: against 13 measured adsorptions on TiO₂ it did so by a mean 29% (0.23 eV), where the plain RPA erred by 8%.", "r²SCAN+rVV10": -1.57, "RPA": -1.34, "RPA+rSE": -1.54}], "agreement": {"margin": 0.03, "all methods": {"on_each_member's_sign": {"agree": 6, "disagree": 0}, "on_each_pair's_order": {"agree": 15, "disagree": 0}}, "RPA against r²SCAN+rVV10": {"on_each_member's_sign": {"agree": 6, "disagree": 0}, "on_each_pair's_order": {"agree": 15, "disagree": 0}, "mean_difference": 0.233, "mean_absolute_difference_as_percent_of_the_mean_size": 10.6, "mean_absolute_difference_in_changes_between_members_as_percent_of_their_mean_size": 0.9}, "RPA+rSE against r²SCAN+rVV10": {"on_each_member's_sign": {"agree": 6, "disagree": 0}, "on_each_pair's_order": {"agree": 15, "disagree": 0}, "mean_difference": 0.0283, "mean_absolute_difference_as_percent_of_the_mean_size": 1.3, "mean_absolute_difference_in_changes_between_members_as_percent_of_their_mean_size": 5.7}}}, {"quantity": "the energy to take off H₂O(g), in eV", "methods_and_checks": ["r²SCAN+rVV10. Each value is one local removal from the lowest structure that a search found, with ligands from within 5 Å. What stays behind was only relaxed, so a value is an upper bound, and can jump by several eV between members with the atom that was within reach and how well its hole heals. All the methods share those structures, so their agreement doesn't make such a jump a trend in etching. None has been checked against a measurement. RPBE, rev-vdW-DF2 and HSE06 are single points on the r²SCAN+rVV10 structures and lattice, and of those only rev-vdW-DF2 has dispersion. The cell keeps the untreated lattice, so a modified layer can be strained. Energies have no zero-point, thermal or spin–orbit terms, and none is a barrier."], "members": [{"member": "2.8 per nm², or 3/4 for each (1×1) cell of the unreconstructed face", "note": "Bonds cut: 2 Hf–O and 1 O–H. It had 1 of its 2 ligands, and took 1 from other atoms.", "r²SCAN+rVV10": 2.32, "RPBE": 1.16, "rev-vdW-DF2": 1.96, "HSE06": 1.93}, {"member": "5.7 per nm², or 3/2 for each (1×1) cell of the unreconstructed face", "note": "Bonds cut: 2 Hf–O and 1 O–H. It had 1 of its 2 ligands, and took 1 from other atoms.", "r²SCAN+rVV10": 1.76, "RPBE": 0.84, "rev-vdW-DF2": 1.48, "HSE06": 1.44}, {"member": "8.5 per nm², or 9/4 for each (1×1) cell of the unreconstructed face", "note": "Bonds cut: 1 Hf–O. It had 2 of its 2 ligands already.", "r²SCAN+rVV10": 1.01, "RPBE": -0.08, "rev-vdW-DF2": 0.78, "HSE06": 0.54}, {"member": "11.4 per nm², or 3 for each (1×1) cell of the unreconstructed face", "note": "Bonds cut: 1 Hf–O. It had 2 of its 2 ligands already.", "r²SCAN+rVV10": 1.02, "RPBE": 0.12, "rev-vdW-DF2": 0.82, "HSE06": 0.57}, {"member": "17.1 per nm², or 9/2 for each (1×1) cell of the unreconstructed face", "note": "Bonds cut: none. It had 2 of its 2 ligands already.", "r²SCAN+rVV10": 1.11, "RPBE": 0.61, "rev-vdW-DF2": 1.04, "HSE06": 0.88}], "agreement": {"margin": 0.03, "all methods": {"on_each_member's_sign": {"agree": 4, "disagree": 1}, "on_each_pair's_order": {"agree": 9, "disagree": 0, "too_close_to_tell": 1}}, "RPBE against r²SCAN+rVV10": {"on_each_member's_sign": {"agree": 4, "disagree": 1}, "on_each_pair's_order": {"agree": 9, "disagree": 0, "too_close_to_tell": 1}, "mean_difference": -0.914, "mean_absolute_difference_as_percent_of_the_mean_size": 63.3, "mean_absolute_difference_in_changes_between_members_as_percent_of_their_mean_size": 44.9}, "rev-vdW-DF2 against r²SCAN+rVV10": {"on_each_member's_sign": {"agree": 5, "disagree": 0}, "on_each_pair's_order": {"agree": 9, "disagree": 0, "too_close_to_tell": 1}, "mean_difference": -0.228, "mean_absolute_difference_as_percent_of_the_mean_size": 15.8, "mean_absolute_difference_in_changes_between_members_as_percent_of_their_mean_size": 19.6}, "HSE06 against r²SCAN+rVV10": {"on_each_member's_sign": {"agree": 5, "disagree": 0}, "on_each_pair's_order": {"agree": 9, "disagree": 0, "too_close_to_tell": 1}, "mean_difference": -0.372, "mean_absolute_difference_as_percent_of_the_mean_size": 25.8, "mean_absolute_difference_in_changes_between_members_as_percent_of_their_mean_size": 18.2}}}, {"quantity": "the energy to take off HfF₄(g), in eV", "methods_and_checks": ["r²SCAN+rVV10. Each value is one local removal from the lowest structure that a search found, with ligands from within 5 Å. What stays behind was only relaxed, so a value is an upper bound, and can jump by several eV between members with the atom that was within reach and how well its hole heals. All the methods share those structures, so their agreement doesn't make such a jump a trend in etching. None has been checked against a measurement. RPBE, rev-vdW-DF2 and HSE06 are single points on the r²SCAN+rVV10 structures and lattice, and of those only rev-vdW-DF2 has dispersion. The cell keeps the untreated lattice, so a modified layer can be strained. Energies have no zero-point, thermal or spin–orbit terms, and none is a barrier."], "members": [{"member": "5.7 per nm², or 3/2 for each (1×1) cell of the unreconstructed face", "note": "Bonds cut: 6 Hf–F and 5 Hf–O. It had 1 of its 4 ligands, and took 3 from other atoms.", "r²SCAN+rVV10": 5.86, "RPBE": 2.74, "rev-vdW-DF2": 4.86, "HSE06": 4.47}, {"member": "8.5 per nm², or 9/4 for each (1×1) cell of the unreconstructed face", "note": "Bonds cut: 5 Hf–O and 4 Hf–F. It had 2 of its 4 ligands, and took 2 from other atoms. With the rest in its lowest known form it would be 4.75 eV in r²SCAN+rVV10.", "r²SCAN+rVV10": 5.36, "RPBE": 1.64, "rev-vdW-DF2": 4.24, "HSE06": 3.82}, {"member": "11.4 per nm², or 3 for each (1×1) cell of the unreconstructed face", "note": "Bonds cut: 6 Hf–O and 5 Hf–F. It had 2 of its 4 ligands, and took 2 from other atoms.", "r²SCAN+rVV10": 4.86, "RPBE": 1.11, "rev-vdW-DF2": 3.74, "HSE06": 3.18}, {"member": "17.1 per nm², or 9/2 for each (1×1) cell of the unreconstructed face", "note": "Bonds cut: 2 Hf–O and 4 Hf–F. It had 4 of its 4 ligands already.", "r²SCAN+rVV10": 3.38, "RPBE": 0.97, "rev-vdW-DF2": 2.63, "HSE06": 2.26}], "agreement": {"margin": 0.03, "all methods": {"on_each_member's_sign": {"agree": 4, "disagree": 0}, "on_each_pair's_order": {"agree": 6, "disagree": 0}}, "RPBE against r²SCAN+rVV10": {"on_each_member's_sign": {"agree": 4, "disagree": 0}, "on_each_pair's_order": {"agree": 6, "disagree": 0}, "mean_difference": -3.25, "mean_absolute_difference_as_percent_of_the_mean_size": 66.8, "mean_absolute_difference_in_changes_between_members_as_percent_of_their_mean_size": 58.2}, "rev-vdW-DF2 against r²SCAN+rVV10": {"on_each_member's_sign": {"agree": 4, "disagree": 0}, "on_each_pair's_order": {"agree": 6, "disagree": 0}, "mean_difference": -0.998, "mean_absolute_difference_as_percent_of_the_mean_size": 20.5, "mean_absolute_difference_in_changes_between_members_as_percent_of_their_mean_size": 15.5}, "HSE06 against r²SCAN+rVV10": {"on_each_member's_sign": {"agree": 4, "disagree": 0}, "on_each_pair's_order": {"agree": 6, "disagree": 0}, "mean_difference": -1.43, "mean_absolute_difference_as_percent_of_the_mean_size": 29.4, "mean_absolute_difference_in_changes_between_members_as_percent_of_their_mean_size": 23.0}}}]}